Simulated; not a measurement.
{"conductor": "CuAl2 (θ phase)", "space_group": "I4/mcm (140)", "shape": "a free-standing wire along [001]", "atoms_in_the_bare_cut's_repeat": "Al52Cu26", "nominal_diameter_nm_at_r²SCAN's_lattice": 1.72, "series": ["The wires of CuAl2 (θ phase) along [001]"], "about": "The ballistic conductance counts the channels that are open along the current, with the atoms at rest. It's the most that this perfect periodic structure could pass, with ideal contacts, and isn't a resistivity: a real line conducts far less once it's longer than a mean free path, and roughness can scatter its surface's states most.", "method": "Plane-wave PAW DFT in VASP, in r²SCAN, PBEsol and RPBE, at 450 eV, with the datasets Al and Cu, about 11 Å of vacuum and no dipole correction. The structure is r²SCAN's, and in PBEsol and RPBE it's scaled evenly to that method's own bulk volume, without being relaxed again. The self-consistent run, which gives the work function, has a Gaussian smearing of 0.06 eV, and k-points that span 60 Å or more. In its fixed potential we took the bands and their slopes at 42 k-points in r²SCAN, on a mesh that is 3 times as fine near the Fermi level. Our own script then continued each level linearly across its cell of that mesh, found the chemical potential at 300 K, and averaged the number of open channels over the electrons' energies. The bulk's values are calculated likewise, along the same direction. The nominal diameter and cross-section are those of a cylinder that holds the conductor's atoms at the bulk's mean volume for an atom. The excess energy is at 0 K, over as much of the bulk crystal as its atoms make. 1 fΩ m² is 10⁻¹⁵ Ω m², and one quantum is 77.5 µS.", "structure_found_by": "Of the round cuts of about this diameter through the crystal, we took the one that breaks the fewest bonds for its girth and keeps near the formula, by a count of bonds and not by DFT. It keeps r²SCAN's bulk lattice along its axis, in the shortest repeat. PBEsol relaxed all its atoms, both as cut and from a shaken start with no symmetry. The shaken one ended no lower, to within 19 meV, so r²SCAN then relaxed the other. Longer repeats and other packings weren't searched, so it needn't be the lowest form, and a real wire might reconstruct or break up. r²SCAN's relaxation has 0.1 eV of smearing, and k-points that span 40 Å or more. With those it also tried a start with parallel moments and one with mixed signs. No moment of 0.1 μB stayed that lowers the cell by 3 meV, so the final runs start with no spin.", "tests": "Our sums gave free electrons' exact conductance within 1% in one, two and three dimensions, but they can miscount at a node or a small gap, usually upwards, unless the mesh there is very fine. Several metals' bulk conductances are within about 1% of those that a second code, our DFT code, gave by another method, and CoSi's and CuAl2's within 3%. A finer mesh moved most tested bulks' by at most about 1%. In six wires, of Cu, Ru, Mo, NiAl, CoSi and NbAs, a cutoff of 600 eV, 5 Å more vacuum or denser k-points in the self-consistent run moved r²SCAN's conductance by at most 1.3%, its excess energy by 0.2% and its work function by 0.09 eV (2%). Two other settings matter more. ", "lab_check": "The conductance hasn't been checked against measurements. The work functions missed our check, on 24 clean faces of ten elements, in films of 1.5 nm or more, against Derry, Kern and Worth's recommended values (as arXiv:1902.07811 quotes them). On average r²SCAN's were 0.28 eV (5.9%) off, PBEsol's 0.20 eV (4.2%) and RPBE's 0.41 eV (8.7%), mostly too low, where our mark was 5%. Their changes between faces were 38 to 43% off, against a mark of 35%, though about 89% had the right sign.", "results": {"r²SCAN": {"ballistic_conductance_along": {"[001]": {"in_quanta_of_2e2_over_h": 12.9, "per_area_of_the_cross_section_per_fOhm_m2": 0.426, "the_bulk's_per_fOhm_m2": 1.11, "over_the_bulk's": 0.383, "quanta_with_the_chemical_potential_shifted_by_eV": {"-0.2": 15.6, "-0.1": 13.4, "+0.1": 11.7, "+0.2": 10.9}, "conductivity_over_the_bulk's_if_all_states_had_one_lifetime": 0.165}}, "density_of_states_at_the_chemical_potential_per_eV_and_atom_of_the_conductor": 0.407, "the_bulk's_density_of_states": 0.309, "work_function_eV": 4.45, "excess_energy_eV_per_atom": 0.296, "excess_energy_per_nominal_surface_J_m2": 1.42}, "PBEsol": {"lengths_scaled_by": 1.0025, "ballistic_conductance_along": {"[001]": {"in_quanta_of_2e2_over_h": 13.1, "per_area_of_the_cross_section_per_fOhm_m2": 0.433, "the_bulk's_per_fOhm_m2": 1.14, "over_the_bulk's": 0.378, "quanta_with_the_chemical_potential_shifted_by_eV": {"-0.2": 14.1, "-0.1": 12.7, "+0.1": 11.9, "+0.2": 12.3}, "conductivity_over_the_bulk's_if_all_states_had_one_lifetime": 0.16}}, "density_of_states_at_the_chemical_potential_per_eV_and_atom_of_the_conductor": 0.444, "the_bulk's_density_of_states": 0.327, "work_function_eV": 4.43, "excess_energy_eV_per_atom": 0.311, "excess_energy_per_nominal_surface_J_m2": 1.49}, "RPBE": {"lengths_scaled_by": 1.0202, "ballistic_conductance_along": {"[001]": {"in_quanta_of_2e2_over_h": 13.0, "per_area_of_the_cross_section_per_fOhm_m2": 0.415, "the_bulk's_per_fOhm_m2": 1.13, "over_the_bulk's": 0.368, "quanta_with_the_chemical_potential_shifted_by_eV": {"-0.2": 14.2, "-0.1": 12.5, "+0.1": 11.8, "+0.2": 12.9}, "conductivity_over_the_bulk's_if_all_states_had_one_lifetime": 0.158}}, "density_of_states_at_the_chemical_potential_per_eV_and_atom_of_the_conductor": 0.44, "the_bulk's_density_of_states": 0.335, "work_function_eV": 4.27, "excess_energy_eV_per_atom": 0.248, "excess_energy_per_nominal_surface_J_m2": 1.15}}, "agreement_on_the_conductance_per_area": {"[001]": {"range_across_methods_as_percent_of_their_mean": 4, "it_is": "below the bulk's in every method"}}, "inside_the_wire": {"about": "In r²SCAN. The shares of the conductance along [001] weigh each state by its projections on the atoms' spheres, which favour d orbitals.", "a_bond_joins_atoms_of_the_ideal_cut_within_A": 3.06, "percent_of_the_bulk's_bonds_lost": 13, "mean_change_in_a_bond's_length_percent": -0.8, "widest_distance_across_between_nuclei_A": 15.9, "percent_of_atoms_that_lost_a_bond": 41, "percent_of_the_conductance_on_those": 43}, "structure_in_r²SCAN": {"repeat_A": [[4.7938, 0.0, 0.0]], "currents'_directions": {"[001]": [1.0, 0.0, 0.0]}, "atoms_A": [["Al", 2.397, 7.855, 11.662], ["Al", 0.0, 6.52, 12.993], ["Cu", 1.198, 5.744, 10.882], ["Cu", 3.595, 5.744, 10.882], ["Al", 0.0, 7.855, 10.155], ["Al", 2.397, 5.014, 12.991], ["Al", 0.0, 9.216, 13.007], ["Al", 2.397, 7.863, 14.356], ["Al", 2.397, 6.483, 8.775], ["Al", 0.0, 3.634, 11.618], ["Cu", 3.591, 9.958, 10.906], ["Cu", 3.6, 5.761, 15.095], ["Cu", 1.203, 9.958, 10.906], ["Cu", 1.194, 5.761, 15.095], ["Al", 0.0, 4.95, 8.774], ["Al", 2.397, 3.631, 10.098], ["Al", 2.397, 9.142, 8.847], ["Al", 0.0, 3.701, 14.277], ["Al", 0.0, 7.857, 15.937], ["Al", 2.397, 10.795, 13.003], ["Cu", 1.199, 9.968, 15.11], ["Cu", 3.595, 9.968, 15.11], ["Al", 0.0, 7.718, 7.49], ["Al", 2.397, 2.347, 12.86], ["Al", 0.0, 10.6, 8.768], ["Al", 2.397, 3.623, 15.738], ["Al", 0.0, 12.067, 11.509], ["Al", 2.397, 6.358, 17.207], ["Cu", 3.598, 5.702, 6.689], ["Cu", 3.593, 1.542, 10.845], ["Cu", 1.196, 5.702, 6.689], ["Cu", 1.201, 1.542, 10.845], ["Al", 0.0, 2.227, 8.798], ["Al", 2.397, 3.655, 7.377], ["Al", 2.397, 12.05, 9.989], ["Al", 0.0, 4.844, 17.188], ["Al", 0.0, 12.032, 14.218], ["Al", 2.397, 9.071, 17.173], ["Al", 2.397, 7.731, 5.743], ["Al", 0.0, 0.595, 12.876], ["Cu", 1.201, 9.742, 6.716], ["Cu", 1.196, 1.572, 14.884], ["Cu", 3.593, 9.742, 6.716], ["Cu", 3.598, 1.572, 14.884], ["Al", 2.397, 12.156, 15.755], ["Al", 0.0, 10.617, 17.293], ["Al", 2.397, 13.529, 12.782], ["Al", 0.0, 7.635, 18.671], ["Al", 0.0, 3.607, 5.737], ["Al", 2.397, 0.594, 8.748], ["Al", 2.397, 11.918, 7.332], ["Al", 0.0, 2.186, 17.06], ["Al", 0.0, 13.315, 8.597], ["Al", 2.397, 3.445, 18.454], ["Al", 0.0, 6.422, 4.578], ["Al", 2.397, -0.569, 11.57], ["Cu", 1.189, 14.112, 10.658], ["Cu", 1.208, 5.504, 19.253], ["Cu", 3.605, 14.112, 10.658], ["Cu", 3.585, 5.504, 19.253], ["Cu", 1.199, 1.618, 6.756], ["Cu", 3.595, 1.618, 6.756], ["Al", 2.397, 4.813, 4.623], ["Al", 0.0, -0.525, 9.963], ["Al", 0.0, 9.183, 4.575], ["Al", 2.397, -0.574, 14.332], ["Al", 0.0, 11.934, 6.065], ["Al", 2.397, 0.915, 17.074], ["Cu", 3.601, 14.156, 14.888], ["Cu", 3.589, 9.751, 19.291], ["Cu", 1.193, 14.156, 14.888], ["Cu", 1.205, 9.751, 19.291], ["Al", 2.397, 7.627, 19.814], ["Al", 0.0, 14.683, 12.771], ["Al", 2.397, 10.783, 4.699], ["Al", 0.0, -0.446, 15.927], ["Al", 0.0, 13.274, 16.873], ["Al", 2.397, 11.735, 18.412]]}, "run_times": ["r²SCAN relaxation of a bulk crystal, in VASP, 2 runs (6 atoms): 89 to 274 s each on 16 vCPUs (AMD EPYC).", "r²SCAN bands of a bulk crystal, in VASP (6 atoms): 454 s on 32 vCPUs (AMD EPYC).", "PBEsol relaxation of a bulk crystal, in VASP, 2 runs (6 atoms): 40 to 126 s each on 16 vCPUs (AMD EPYC).", "PBEsol bands of a bulk crystal, in VASP (6 atoms): 163 s on 32 vCPUs (AMD EPYC).", "RPBE relaxation of a bulk crystal, in VASP, 2 runs (6 atoms): 39 to 134 s each on 16 vCPUs (AMD EPYC).", "RPBE bands of a bulk crystal, in VASP (6 atoms): 176 s on 32 vCPUs (Intel Xeon).", "PBEsol relaxation of a wire, in VASP, 2 runs (78 atoms): 6,263 to 9,439 s each on 32 vCPUs (AMD EPYC, Intel Xeon).", "r²SCAN relaxation of a wire, in VASP (78 atoms): 9,574 s on 32 vCPUs (AMD EPYC).", "r²SCAN single point of a wire, in VASP, 2 runs (78 atoms): 4,968 to 5,489 s each on 32 vCPUs (AMD EPYC, Intel Xeon).", "r²SCAN bands of a wire, in VASP (78 atoms): 17,123 s on 32 vCPUs (Intel Xeon).", "r²SCAN single point of a bulk crystal, in VASP (6 atoms): 137 s on 16 vCPUs (AMD EPYC).", "PBEsol bands of a wire, in VASP (78 atoms): 8,971 s on 32 vCPUs (AMD EPYC).", "PBEsol single point of a bulk crystal, in VASP (6 atoms): 90 s on 16 vCPUs (AMD EPYC).", "RPBE bands of a wire, in VASP (78 atoms): 11,436 s on 32 vCPUs (Intel Xeon).", "RPBE single point of a bulk crystal, in VASP (6 atoms): 90 s on 16 vCPUs (AMD EPYC)."]}